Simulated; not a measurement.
{"formula": "Sr2AgO2F", "space_group": "R-3m", "property": "Seebeck coefficient against doping and temperature", "of": {"carriers": "holes"}, "method": {"name": "Boltzmann equation at a constant relaxation time, on r²SCAN's bands with spin–orbit coupling", "program": "The DFT code and BoltzTraP2 26.3.1", "known_error": "In our only tests with gaps over 1 eV in r²SCAN, on three oxides and TiCoSb, whose gaps reach 2.2 eV, it fell short of all 14 measured coefficients, typically by a third. Our checks add no k-points between the lines that a note describes, so a value can occasionally be off by several times what they show, above all where many bands cross near an edge, as in a supercell."}, "notes": ["Each mass is that of one parabolic band with as many holes and the same conductivity or Seebeck coefficient.", "While one sign of carrier conducts, the coefficient depends on how the relaxation time changes with energy, and not on its length. The second set of values has scattering in proportion to the density of states, which in doped crystals missed measurements by more, nearly always falling short, and sometimes had the wrong sign.", "Doping only moves the Fermi level in the static crystal's bands, which is crude at 10²¹ per cm³. Phonon drag and polarons are left out, and whether the crystal can be so doped or so heated isn't calculated.", "The remaining notes are on the crystal's structure and ground state.", "r²SCAN puts Cu's and Ag's filled d levels too high, so such a compound's gap is typically 0.8 to 1.5 eV too narrow, and can close."], "caution": "Some of these results are doubtful; see the notes after them.", "values": {"net_doping_per_cm3": [1e+18, 1e+19, 1e+20, 1e+21], "seebeck_coefficient_microvolt_per_K": {"300 K": [823, 625, 426, 226], "600 K": [876, 678, 479, 281], "900 K": [901, 702, 504, 305]}, "seebeck_coefficient_with_scattering_by_density_of_states_microvolt_per_K": {"300 K": [840, 642, 443, 242], "600 K": [882, 683, 485, 285], "900 K": [909, 711, 512, 313]}, "seebeck_coefficient_by_axis_microvolt_per_K": {"a": {"300 K": [826, 627, 429, 228], "600 K": [877, 679, 480, 282], "900 K": [901, 703, 504, 305]}, "c": {"300 K": [751, 553, 354, 148], "600 K": [818, 619, 421, 225], "900 K": [887, 689, 491, 298]}}, "conductivity_over_relaxation_time_1e18_per_ohm_m_s": {"300 K": [0.0038, 0.038, 0.38, 3.7], "600 K": [0.0034, 0.033, 0.33, 3.3], "900 K": [0.0031, 0.031, 0.31, 3.0]}, "conductivity_over_relaxation_time_by_axis_1e18_per_ohm_m_s": {"a": {"300 K": [0.0055, 0.055, 0.55, 5.4], "600 K": [0.0049, 0.049, 0.49, 4.9], "900 K": [0.0045, 0.045, 0.45, 4.5]}, "c": {"300 K": [0.00036, 0.0036, 0.036, 0.3], "600 K": [0.00018, 0.0018, 0.018, 0.16], "900 K": [0.00014, 0.0014, 0.014, 0.13]}}, "fermi_level_below_the_valence_band_top_eV": {"300 K": [-0.2, -0.14, -0.08, -0.02], "600 K": [-0.44, -0.32, -0.2, -0.07], "900 K": [-0.68, -0.5, -0.32, -0.14]}, "conductivity_mass_in_electron_masses": {"300 K": [7.5, 7.5, 7.5, 7.7], "600 K": [8.4, 8.4, 8.4, 8.5], "900 K": [9.2, 9.2, 9.2, 9.3]}, "seebeck_mass_in_electron_masses": {"300 K": [13, 13, 13, 12], "600 K": [9.7, 9.7, 9.6, 9.4], "900 K": [7.8, 7.8, 7.8, 7.6]}, "highest_power_factor_over_relaxation_time_1e10_W_per_m_K2_s": {"300 K": 19, "600 K": 26, "900 K": 28}, "doping_at_that_power_factor_per_cm3": {"300 K": 1e+21, "600 K": 1e+21, "900 K": 1e+21}, "seebeck_coefficient_at_that_power_factor_microvolt_per_K": {"300 K": 226, "600 K": 281, "900 K": 305}, "gap_of_these_bands_eV": 2.91}, "structure": {"cell": {"a": 3.905, "c": 26.203}, "sites": [["Ag", "3a", 0, 0, 0], ["Sr", "6c", 0, 0, 0.2283], ["O", "6c", 0, 0, 0.0778], ["F", "3b", 0, 0, 0.5]], "relaxed_in": "r²SCAN", "starting_structure": "a guess, made by putting other elements into a structure that a learned potential had relaxed, and scaling its cell"}, "ground_state": {"method": "r²SCAN", "program": "dft", "energy_above_hull_meV_per_atom": 84, "magnetic_order": "none"}, "notes_on_the_results": {"notes": ["The holes are so heavy that they may hop rather than move in bands, which the calculation assumes.", "The bands have a gap of 2.91 eV, against a gap of 2.97 eV without spin–orbit coupling.", "Within 0.3 eV of their top, the valence bands have maxima at the zone-boundary point k = (0.5, 0, 0.5) (one valley), at the zone-boundary point k = (0.5, 0, 0.5) (3 valleys, 0.10 eV lower) and at a point near k = (0.33, 0.32, 0.04) (2 valleys, 0.27 eV lower). Here k is in the reciprocal axes of the conventional cell. Valleys with a barrier of under 15 meV between them count as one. Where two bands cross, the interpolation can make the crossing look like a valley.", "The sums count the calculated bands' states within 1.2 eV of the band edges, with BoltzTraP2's limit on the Fermi function's argument (fd._FD_XMAX) set to 60. For the second set, our script finds the mean squared velocity at each energy in bins of 0.005 meV, on up to eight randomly shifted k-meshes.", "BoltzTraP2 interpolated the bands from 426 k-points that symmetry leaves distinct, and misses further points near the edges by about 1 meV. The crystal's lattice planes lie up to 8.7 Å apart, so each k-point near a band edge was put on a line of 12 across the zone, at right angles to those planes. As a check, the sums were repeated with lines of half as many, and with a Fourier series that is smoother from one line to the next, each time with other random shifts. That changes the given tables of Seebeck coefficients and conductivities by 1% or less, with a coefficient's size taken as at least 86 μV/K and at most 500.", "The values without an axis are for grains of all orientations side by side. It can conduct under 5% as well along c as it does at best, so the coefficient there is of little use.", "The highest power factor is sought among the dopings of 10¹⁷ to 10²¹ per cm³ that give the coefficient the carriers' own sign, and leave the Fermi level within 0.5 eV of the gap. At 300, 600 and 900 K it is still rising at one of those limits."]}, "run_times": {"this_property": ["r²SCAN+SOC single point with band energies, 2 runs (6 atoms, 100 k-points): 4 s (bands at 49 k-points) and 8 s (bands at 115 k-points) on 16 vCPUs (AMD EPYC).", "r²SCAN+SOC single point with band energies (6 atoms, 100 k-points, bands at 12 k-points): 13 s on 4 vCPUs (Intel Xeon).", "r²SCAN+SOC single point with band energies, 2 runs (6 atoms, 100 k-points, bands at 148 k-points): 47 to 48 s each on 4 vCPUs (Intel Xeon).", "BoltzTraP2, band interpolation and Boltzmann transport, 3 runs (6 atoms, 6 bands): from 9 s (248 irreducible k-points) to 14 s (426 irreducible k-points) on 4 vCPUs (AMD EPYC), summing to 32 s.", "BoltzTraP2, band interpolation and search for valleys (6 atoms, 6 bands, 136 irreducible k-points): 2 s on 4 vCPUs (AMD EPYC).", "Together these used 13 vCPU-minutes."]}}